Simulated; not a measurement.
{"formula": "LuTiO3", "space_group": "Cc", "property": "spontaneous polarisation and its reversal", "method": {"name": "r²SCAN+U (U = 1.4 eV on Ti), with a search for a non-polar structure from which the Berry phase could be followed, at 0 K", "program": "The DFT code, with our own scripts for that search", "known_error": "The error of these figures isn't known, since our tests against measurement counted no such run."}, "notes": ["References were sought only in the crystal's primitive cell. An antipolar order that needs a larger cell wasn't tried, and could lie far lower, even below the crystal.", "The remaining notes are on the crystal's structure and ground state.", "r²SCAN+U can choose the wrong magnetic order, or give one to a crystal that really has none.", "A U can give moments to a compound with one d electron that really has none, as it does the metal SrVO₃, and VO₂, whose ions really pair."], "caution": "Some of these results are doubtful; see the notes after them.", "values": {"spontaneous_polarisation_μC_per_cm2": null, "switching_barrier_upper_bound_meV_per_atom": null, "polar_well_depth_upper_bound_meV_per_atom": null, "ideal_switching_field_upper_bound_MV_per_cm": null}, "structure": {"cell": {"a": 10.385, "b": 5.989, "c": 11.792, "beta": 90.39}, "sites": [["Lu", "4a", 0, 0.0035, 0], ["Lu", "4a", 0.1619, 0.4967, 0.4563], ["Lu", "4a", 0.328, 0.0053, 0.0021], ["Ti", "4a", 0.1852, 0.1874, 0.7325], ["Ti", "4a", 0.3307, 0.384, 0.2326], ["Ti", "4a", 0.4721, 0.1896, 0.7332], ["O", "4a", 0.0061, 0.0061, 0.7134], ["O", "4a", 0.0082, 0.347, 0.0707], ["O", "4a", 0.1553, 0.4873, 0.2599], ["O", "4a", 0.1634, 0.1467, 0.9023], ["O", "4a", 0.1647, 0.1937, 0.561], ["O", "4a", 0.317, 0.357, 0.0684], ["O", "4a", 0.3311, 0.0185, 0.2086], ["O", "4a", 0.346, 0.3199, 0.3925], ["O", "4a", 0.4795, 0.1804, 0.8968]], "relaxed_in": "r²SCAN+U (U = 1.4 eV on Ti)", "starting_structure": "a guess, made by putting other elements into another crystal's structure, and relaxing or resizing it with learned potentials"}, "ground_state": {"method": "r²SCAN+U", "program": "dft", "energy_above_hull_meV_per_atom": 10, "magnetic_order": "ferromagnetic", "kind_of_order_is_decided_in_this_method": false}, "notes_on_the_results": {"notes": ["No polarisation or barrier is given. The reference is a non-polar structure halfway to the reversed crystal, but it came out with no gap, or one under 0.15 eV, which in a magnet may be a failing of the calculation. Each atom is taken straight to a nearby place of its kind in the reversed copy, so routes on which a group turns far, and most on which layers slide, aren't tried.", "Relaxed with its symmetry held, the reference has space group C2/c, and came out 25.6 meV per atom above the crystal.", "With its own axes and origin, it has a = 10.285 Å, b = 5.946 Å, c = 11.842 Å and beta = 90.55°, with Lu at 4a (0, 0, 0), Lu at 8f (0.1647, 0.4984, 0.4742), Ti at 4e (0, 0.7028, 0.25), Ti at 8f (0.183, 0.1489, 0.2505), O at 4e (0, 0.0296, 0.25), O at 8f (0.0157, 0.3268, 0.5848), O at 8f (0.1524, 0.4857, 0.2749), O at 8f (0.1628, 0.1864, 0.0867) and O at 8f (0.1775, 0.1396, 0.4158).", "This reference did relax, but we give no depth for the polar well where a calculation on its route failed or is in doubt.", "With a U this crystal's electrons have several states, which weren't searched again in the reference. That could therefore lie lower, so its energy, the well's depth and the field aren't given as values. Where a reference slides back into the crystal, it is relaxed again from a symmetric filling of the orbitals, which can leave it tens of meV per atom too high.", "The remaining notes are on the crystal's structure and ground state.", "Learned potentials relaxed some other structures of this formula and put them higher, and DFT didn't calculate them, so one may still be lower.", "The magnetic order is undecided, since the lowest states are too close to rank with confidence."]}, "run_times": {"this_property": ["r²SCAN+U relaxation, 6 runs (30 atoms, spin-polarised): from 2.1 min (50 k-points, 11 steps) to 4.5 min (288 k-points, 6 steps) on 16 vCPUs, summing to 19 min.", "r²SCAN+U single point, 2 runs (30 atoms, spin-polarised): 1.8 min (288 k-points) and 2.3 min (120 k-points) on 16 vCPUs (Intel Xeon).", "Together these used 6.0 vCPU-hours."]}}